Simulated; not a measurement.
{"formula": "ScSe3", "space_group": "Cmcm", "property": "relaxed structure and formation energy", "method": {"name": "r²SCAN+rVV10", "program": "dft", "known_error": "On layered crystals in our tests, it missed measured formation enthalpies by 0.08 eV per atom and volumes by 1.9% on average. Its competing phases and elements may have used any of our builds. Put on one zero, their energies agreed within 0.13 meV per atom in nine of ten, but about one magnetic run in fifty ended in another state."}, "notes": ["A learned potential took the relaxation's first steps, and DFT finished it. No distortion of lower symmetry was looked for, except any that an order of spins or orbitals brings, so the crystal may be unstable against one.", "The hull is built from a list of measured and predicted phases of these elements, in the same method. Most of those were relaxed by a learned potential and then loosely by DFT, which in a few left the potential's cell as it was.", "In our tests the cohesive energies of 22 transition metals missed by 0.4 eV per atom on average, and a compound carries its elements' errors in proportion.", "The states at the Fermi level are averaged over about 0.1 eV.", "A label such as Se1 counts that element's sites, in the structure's order.", "The formation energy is relative to hcp Sc (ferromagnetic in r²SCAN+rVV10, unlike the real metal; the moments lower that metal by about 40 meV per Sc atom) and trigonal Se.", "Our list of phases has no other structure of this formula, so none was compared."], "structure": {"cell": {"a": 3.785, "b": 23.4, "c": 3.805}, "sites": [["Sc", "4c", 0, 0.1722, 0.25], ["Se", "4c", 0, 0.2931, 0.25], ["Se", "4c", 0, 0.5753, 0.25], ["Se", "4c", 0, 0.9247, 0.25]], "relaxed_in": "r²SCAN+rVV10", "before_relaxation": {"source": "a calculated one from the Alexandria database", "space_group": "Cmcm", "cell": {"a": 3.83, "b": 24.754, "c": 3.83}, "sites": [["Sc", "4c", 0, 0.1758, 0.25], ["Se", "4c", 0, 0.2907, 0.25], ["Se", "4c", 0, 0.5841, 0.25], ["Se", "4c", 0, 0.9159, 0.25]]}}, "values": {"formation_energy_eV_per_atom": -1.151, "energy_above_hull_meV_per_atom": 84, "cohesive_energy_eV_per_atom": 4.23, "band_gap_eV": 0.0, "states_at_fermi_level_per_eV_per_atom": 0.16, "unenhanced_sommerfeld_coefficient_mJ_per_K2_per_mol_of_atoms": 0.37, "density_g_per_cm3": 5.55, "volume_Å3_per_atom": 21.07, "magnetic_order": "none", "dimensions_of_bonding": 2, "is_polar": false, "nearest_neighbours_Å": {"Se–Se": 2.68, "Sc–Se": 2.8}, "neighbours": {"Sc": "9 Se at 2.80 to 2.96 Å", "Se1": "5 Sc (4 at 2.80 and 1 at 2.83 Å)", "Se2": "4 Se at 2.68 Å and 2 Sc at 2.95 Å", "Se3": "4 Se at 2.68 Å and 2 Sc at 2.96 Å"}, "shortest_distances_of_other_pairs_Å": {"Sc–Sc": 3.79}, "lowest_mixture_of_other_formulas": [{"formula": "Sc2Se3", "space_group": "Fddd", "share_of_atoms": 0.625, "formation_energy_eV_per_atom": -1.976, "structure_is_from": "the Materials Project"}, {"formula": "Se", "share_of_atoms": 0.375}], "energy_above_that_mixture_meV_per_atom": 84}, "notes_on_the_results": {"notes": ["Through its 9 Se, Sc shares faces with 4 Sc, edges with 4 Sc, and corners with 4 Sc.", "The strongest bonds, judged by their lengths, form layers, and the shortest contact between those is Se–Se at 4.00 Å.", "No lower state came from starting with parallel spins."]}, "run_times": {"relaxation_and_ground_state": ["The learned potential PET-MAD, first guess at the structure, which DFT may not use (8 atoms): 10 s on 4 vCPUs (Intel Xeon).", "r²SCAN+rVV10 single point, 4 runs (8 atoms): from 8 s (243 k-points, light settings) to 12 s (243 k-points, spin-polarised, light settings) on 4 vCPUs, summing to 40 s.", "r²SCAN+rVV10 relaxation (8 atoms, 200 k-points, 8 steps): 52 s on 4 vCPUs (Intel Xeon Platinum 8175M).", "r²SCAN+rVV10 relaxation (8 atoms, 640 k-points, 6 steps): 27 s on 16 vCPUs (Intel Xeon).", "r²SCAN+rVV10 single point with band energies (8 atoms, 432 k-points, bands at 280 k-points): 33 s on 4 vCPUs (Intel Xeon 6975P-C).", "Together these used 16 vCPU-minutes."]}}